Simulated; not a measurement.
{"series": "The size of Cr on a site in metals", "what_changes": "the host", "about": "These values are gathered from the members' own records, and the series may have further members that aren't given here. A pair of members is compared in the methods that have both. The methods disagree on it if two put it in opposite orders, each by more than any stated margin, and it's otherwise too close to tell if one is within that margin. Signs are counted likewise. A percentage is null where the mean size is within the margin. Agreement between methods doesn't show that they're right.", "quantities": [{"quantity": "the relaxation volume, in Å³", "methods_and_checks": ["Plane-wave PAW DFT, from supercells' stresses, with each method on its own lattice. On about 4×4×4 k-points the main method (PBEsol, or RPBE in Fe, Co and Ni) missed 63 measured volumes of solutes and vacancies in elemental metals by just over 25% of their mean size on average, with every clear sign right, which narrowly fails a mark that was set beforehand. It was worst in iron and for both vacancies that were checked, whose contractions came out about twice the measured ones. No compound was checked. The series' departures from straight lines depend on the k-mesh, and are unsure."], "members": [{"member": "bcc Fe", "RPBE": 3.3, "PBEsol": 1.4}, {"member": "bcc Mo", "PBEsol": -3.7, "r²SCAN": -3.5, "RPBE": -3.7}, {"member": "bcc Ta", "PBEsol": -6.1, "r²SCAN": -4.2, "RPBE": -6.3}, {"member": "bcc W", "PBEsol": -3.8, "r²SCAN": -3.8, "RPBE": -3.7}, {"member": "fcc Ag", "note": "In this host even 6×6×6 k-points leave a solute's relaxation volume somewhat uncertain."}, {"member": "fcc Al", "PBEsol": -8.8, "r²SCAN": -3.4, "RPBE": -6.8}, {"member": "fcc Au", "PBEsol": -2.2, "r²SCAN": -1.8, "RPBE": -2.2}, {"member": "fcc Co", "RPBE": 0.7}, {"member": "fcc Cu", "PBEsol": 2.8, "r²SCAN": 4.0, "RPBE": 3.5}, {"member": "fcc Ir", "PBEsol": -2.6, "r²SCAN": -1.5, "RPBE": -2.2}, {"member": "fcc Ni", "RPBE": 1.1, "PBEsol": 0.4}, {"member": "fcc Pt", "PBEsol": -2.7, "RPBE": -2.3}, {"member": "fcc Rh", "PBEsol": -2.0, "r²SCAN": -0.7, "RPBE": -1.5}, {"member": "hcp Co", "RPBE": 0.4, "PBEsol": -0.4}, {"member": "hcp Ru", "PBEsol": -1.8, "r²SCAN": -0.9, "RPBE": -1.8}, {"member": "hcp Ti", "PBEsol": -4.5, "r²SCAN": -1.8, "RPBE": -3.5}]}]}